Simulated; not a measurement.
{"formula": "C4H6PtS6", "space_group": "P2_1/c", "property": "band gap", "method": {"name": "HSE06, without phonons or spin–orbit coupling, but for the values that name the coupling", "program": "dft", "known_error": ""}, "notes": ["HSE06's band edges were sought on its k-mesh, at points where the ground state's bands lie at or near their edges, and where its own levels pointed to a narrower gap. So a place that symmetry doesn't fix is usually taken from those bands, and is only rough.", "The change that spin–orbit coupling makes to the gap is from HSE06 made self-consistent with it.", "Coordinates of k are in the reciprocal axes of the conventional cell."], "values": {"band_gap_eV": 1.89, "gap_type": "indirect", "valence_top_at": "zone-boundary point k = (0.5, 0, 0)", "conduction_bottom_at": "near k = (0.5, 0.33, 0)", "least_direct_gap_eV": 1.92, "least_direct_gap_at": "near k = (0.5, 0.23, 0)", "band_gap_with_spin_orbit_eV": 1.86, "least_direct_gap_with_spin_orbit_eV": 1.9}, "structure": {"cell": {"a": 5.83, "b": 6.16, "c": 14.9, "beta": 113.02}, "sites": [["Pt", "2a", 0, 0, 0], ["C", "4e", 0.1895, 0.0849, 0.7663], ["C", "4e", 0.4282, 0.0004, 0.8416], ["H", "4e", 0.0508, 0.1019, 0.7985], ["H", "4e", 0.1146, -0.0244, 0.7039], ["H", "4e", 0.2208, 0.2432, 0.7403], ["S", "4e", 0.2258, 0.1866, 0.5146], ["S", "4e", 0.3251, 0.6682, 0.6189], ["S", "4e", 0.4238, 0.7498, 0.384]], "relaxed_in": "r²SCAN+rVV10", "starting_structure": "a measured one from the Crystallography Open Database"}, "ground_state": {"method": "r²SCAN+rVV10", "program": "dft", "energy_above_hull_meV_per_atom": 102, "band_gap_eV": 1.19, "band_gap_with_spin_orbit_eV": 1.16, "magnetic_order": "none"}, "run_times": {"this_property": ["HSE06 single point with band energies (34 atoms, 36 k-points, bands at 6 k-points): 30 s on 32 vCPUs (Intel Xeon).", "HSE06 single point with band energies (34 atoms, 8 k-points, bands at 5 k-points): 25 s on 16 vCPUs (Intel Xeon).", "HSE06+SOC single point with band energies (34 atoms, 8 k-points, bands at 5 k-points): 2.7 min on 32 vCPUs (Intel Xeon).", "Together these used 1.8 vCPU-hours."]}}